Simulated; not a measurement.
{"formula": "Y4As2TeSe", "space_group": "P2/m", "property": "relaxed structure and formation energy", "method": {"name": "r²SCAN+rVV10", "program": "dft"}, "notes": ["A learned potential took the relaxation's first steps, and DFT finished it. No distortion of lower symmetry was looked for, except any that an order of spins or orbitals brings, so the crystal may be unstable against one.", "The values with spin–orbit coupling rest on a further run, with no atom moved. All the others leave it out.", "The hull is built from a list of measured and predicted phases of these elements, in the same method. Most of those were relaxed by a learned potential and then loosely by DFT, which in a few left the potential's cell as it was.", "In our tests the cohesive energies of 22 transition metals missed by 0.4 eV per atom on average, and a compound carries its elements' errors in proportion.", "The states at the Fermi level are averaged over about 0.1 eV.", "A label such as Y1 counts that element's sites, in the structure's order.", "Our list of phases has no other structure of this formula, so none was compared."], "values": {"formation_energy_eV_per_atom": -1.874, "energy_above_hull_meV_per_atom": 23, "cohesive_energy_eV_per_atom": 5.46, "band_gap_eV": 0.0, "states_at_fermi_level_per_eV_per_atom": 0.37, "unenhanced_sommerfeld_coefficient_mJ_per_K2_per_mol_of_atoms": 0.87, "density_g_per_cm3": 5.81, "volume_Å3_per_atom": 25.43, "magnetic_order": "none", "formation_energy_with_spin_orbit_eV_per_atom": -1.872, "band_gap_with_spin_orbit_eV": 0.0, "states_at_fermi_level_with_spin_orbit_per_eV_per_atom": 0.37, "dimensions_of_bonding": 3, "is_polar": false, "nearest_neighbours_Å": {"Y–As": 2.82, "Y–Se": 3.0, "Y–Te": 3.06}, "neighbours": {"Y1": "3 As (2 at 2.82 and 1 at 2.89 Å), 1 Se at 3.01 Å and 2 Te at 3.07 Å [YAs₃SeTe₂ octahedron, angles 85 to 94°]", "Y2": "3 As (1 at 2.82 and 2 at 2.88 Å), 2 Se at 3.00 Å and 1 Te at 3.06 Å [YAs₃Se₂Te octahedron, angles 86 to 93°]", "As1": "6 Y (4 at 2.88 and 2 at 2.89 Å)", "As2": "6 Y at 2.82 Å", "Te": "6 Y (2 at 3.06 and 4 at 3.07 Å)", "Se": "6 Y (4 at 3.00 and 2 at 3.01 Å)"}, "shortest_distances_of_other_pairs_Å": {"Y–Y": 3.83}, "lowest_mixture_of_other_formulas": [{"formula": "Y2AsSe", "space_group": "I4_1/amd", "share_of_atoms": 0.5, "formation_energy_eV_per_atom": -2.007, "structure_is_by_analogy": true}, {"formula": "Y2AsTe", "space_group": "P6_3/mmc", "share_of_atoms": 0.5, "formation_energy_eV_per_atom": -1.787, "structure_is_by_analogy": true}], "energy_above_that_mixture_meV_per_atom": 23}, "structure": {"cell": {"a": 7.169, "b": 4.135, "c": 7.264, "beta": 109.18}, "sites": [["Y", "2m", 0.2659, 0, 0.7757], ["Y", "2n", 0.2503, 0.5, 0.2302], ["As", "1a", 0, 0, 0], ["As", "1e", 0.5, 0.5, 0], ["Te", "1f", 0, 0.5, 0.5], ["Se", "1g", 0.5, 0, 0.5]], "relaxed_in": "r²SCAN+rVV10", "before_relaxation": {"source": "a calculated one from the Alexandria database", "space_group": "P2/m", "cell": {"a": 7.206, "b": 4.16, "c": 7.317, "beta": 109.19}, "sites": [["Y", "2m", 0.2658, 0, 0.7761], ["Y", "2n", 0.2502, 0.5, 0.2298], ["As", "1a", 0, 0, 0], ["As", "1e", 0.5, 0.5, 0], ["Te", "1f", 0, 0.5, 0.5], ["Se", "1g", 0.5, 0, 0.5]]}}, "notes_on_the_results": {"notes": ["Through its 3 As, 2 Te and 1 Se, Y1 shares edges with 12 Y, and corners with 6 Y (Y–As/Se/Te–Y 180°). Through its 3 As, 1 Te and 2 Se, Y2 shares edges with 12 Y, and corners with 6 Y (Y–As/Se/Te–Y 180°).", "The formation energy is relative to hcp Y (ferromagnetic in r²SCAN+rVV10, unlike the real metal; the moments lower that metal by about 40 meV per Y atom), grey As, trigonal Te and trigonal Se.", "No lower state came from starting with parallel spins."], "on_the_method": {"known_error": "On compounds with a large volume per atom in our tests, it missed measured formation enthalpies by 0.06 eV per atom and volumes by 1.7% on average. Its competing phases and elements may have used any of our builds. Put on one zero, their energies agreed within 0.13 meV per atom in nine of ten, but about one magnetic run in fifty ended in another state."}}, "run_times": {"relaxation_and_ground_state": ["The learned potential PET-MAD, first guess at the structure, which DFT may not use (8 atoms): 12 s on 4 vCPUs (AMD EPYC).", "r²SCAN+rVV10 single point, 2 runs (8 atoms): 21 s (144 k-points, light settings) and 24 s (48 k-points, spin-polarised) on 4 vCPUs.", "r²SCAN+rVV10 single point, 3 runs (8 atoms): from 4 s (144 k-points, spin-polarised, light settings) to 10 s (420 k-points) on 16 vCPUs (AMD EPYC), summing to 23 s.", "r²SCAN+rVV10 relaxation (8 atoms, 200 k-points, 5 steps): 11 s on 16 vCPUs (AMD EPYC).", "r²SCAN+rVV10 single point with band energies (8 atoms, 240 k-points, bands at 324 k-points): 12 s on 16 vCPUs (AMD EPYC).", "r²SCAN+rVV10 single point with density of states (8 atoms, 96 k-points, 768-point k-mesh for the density of states): 9 s on 16 vCPUs (AMD EPYC).", "r²SCAN+rVV10+SOC single point with density of states (8 atoms, 96 k-points, 768-point k-mesh for the density of states): 30 s on 16 vCPUs (AMD EPYC).", "Together these used 26 vCPU-minutes."]}}